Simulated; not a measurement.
{"material": "amorphous B₀.₆Hf₀.₄O₁.₇ on 4H-SiC", "family": "amorphous insulators on GaN and silicon carbide", "design": {"channel": "4H-SiC", "host": "B", "guest": "Hf", "share": 0.4, "nitrogen": 0}, "what": "one periodic stack of amorphous B₀.₆Hf₀.₄O₁.₇ and 4H-SiC(0001), with two interfaces", "formula": "Hf16B24C120H24O80Si120", "method": "Quenched from the melt with the learned potential PET-MAD, and partly relaxed in r²SCAN with the channel's inner planes held. The barriers use this stack's line-up, HSE06 edges for the channel, and dielectric-dependent PBE0 edges for the vibrating glass. The channel is two mirrored halves, whose backs are capped with hydrogen and face each other across a gap.", "check_against_measurements": {"summary": "Barriers for holes were compared with 18 photoemission values from three groups, mostly of simple oxides on GaN. A change of insulator within one group's values was 0.63 eV off, against 1.03 eV for predicting no change, but among the metal oxides alone it was hardly better than predicting no change. Barriers for electrons failed the same check (1.6 eV off, no better than no change), and oxynitrides, the interface's own dipole and the other properties are unchecked.", "properties": {"barrier for holes": {"bar": "missed, with an error in a change of 0.63 eV, where 0.5 was allowed and predicting no change gives 1.03", "least_change_taken_as_resolved": "0.65 eV"}}, "failed": {"barrier for electrons": "an error in a change of 1.63 eV, against a bar of 0.50 and 1.60 for predicting no change"}}, "known_limit": "Against 12 measured cases on GaN and SiC, ten of this method's conduction edges were within about 0.8 eV, as often high as low. MgO's was about 3 eV too low, and that of an oxide of Al and Ti 1.5 eV too high. So a change in the barrier for electrons between insulators was no better than predicting none.", "caveats": ["By our own rule, a cell is partly crystallised if its cations' strongest Bragg peak is over half a perfect crystal's. Glassy ones have 0.15 to 0.4 of it, and some lie between.", "The hybrid's gaps of these glasses can miss those of real films by about 2 eV either way. Silica's is 9.9 eV against a measured 8.9 (Afanas'ev and Stesmans, 2000), and MgO's barriers on GaN are 2.3 eV for holes and 0.1 for electrons, against a measured 1.2 and 2.8 (Supardan and colleagues, 2019)."], "quench_ps": 13.8, "partly_crystallised": false, "strongest_bragg_peak_of_the_cations": 0.153, "barriers_ev": {"electrons": 1.951, "holes": 2.799}, "r2scan_gap_at_one_k_point_ev": 1.577, "largest_force_left_ev_angstrom": 0.131, "structure_from_learned_potential": {"lattice_angstrom": [[9.228, 5.328, 0.0], [-9.228, 5.328, 0.0], [0.0, 0.0, 46.937]], "sites_fractional": [["Si", 0.0015, 0.5045, 0.5832], ["Si", 0.1664, 0.8292, 0.5831], ["Si", 0.9981, 0.9955, 0.5846], ["Si", 0.1709, 0.3384, 0.5868], ["Si", 0.3327, 0.6675, 0.5829], ["Si", 0.3377, 0.1688, 0.5861], ["Si", 0.4983, 0.502, 0.5839], ["Si", 0.6648, 0.8341, 0.5825], ["Si", 0.4984, 0.9992, 0.5849], ["Si", 0.6698, 0.339, 0.585], ["Si", 0.8351, 0.6733, 0.5835], ["Si", 0.8318, 0.1629, 0.5846], ["C", 0.1666, 0.6661, 0.569], ["C", 0.3319, 1.0, 0.5714], ["C", 0.1671, 0.1673, 0.5733], ["C", 0.3333, 0.5005, 0.57], ["C", 0.4993, 0.8351, 0.5699], ["C", 0.5014, 0.3353, 0.571], ["C", 0.6661, 0.6671, 0.5703], ["C", 0.8345, 0.9997, 0.57], ["C", 0.6667, 0.1688, 0.5718], ["C", 0.8341, 0.504, 0.5708], ["C", 0.0025, 0.8341, 0.5697], ["C", 0.0002, 0.334, 0.5725], ["Si", 0.1665, 0.6664, 0.5296], ["Si", 0.3329, 0.0002, 0.5307], ["Si", 0.1669, 0.167, 0.5315], ["Si", 0.3331, 0.4997, 0.5303], ["Si", 0.4998, 0.8338, 0.5301], ["Si", 0.5001, 0.3335, 0.5307], ["Si", 0.6663, 0.6663, 0.5301], ["Si", 0.8337, 0.0001, 0.5302], ["Si", 0.6665, 0.1671, 0.5309], ["Si", 0.8331, 0.5006, 0.5304], ["Si", 0.0006, 0.8336, 0.53], ["Si", 0.0004, 0.3334, 0.5311], ["C", 0.1667, 0.5, 0.5169], ["C", 0.3333, 0.8333, 0.5169], ["C", 0.1667, 1.0, 0.5169], ["C", 0.3333, 0.3333, 0.5169], ["C", 0.5, 0.6667, 0.5169], ["C", 0.5, 0.1667, 0.5169], ["C", 0.6667, 0.5, 0.5169], ["C", 0.8333, 0.8333, 0.5169], ["C", 0.6667, 1.0, 0.5169], ["C", 0.8333, 0.3333, 0.5169], ["C", 0.0, 0.6667, 0.5169], ["C", 0.0, 0.1667, 0.5169], ["Si", 0.1667, 0.5, 0.4766], ["Si", 0.3333, 0.8333, 0.4766], ["Si", 0.1667, 1.0, 0.4766], ["Si", 0.3333, 0.3333, 0.4766], ["Si", 0.5, 0.6667, 0.4766], ["Si", 0.5, 0.1667, 0.4766], ["Si", 0.6667, 0.5, 0.4766], ["Si", 0.8333, 0.8333, 0.4766], ["Si", 0.6667, 1.0, 0.4766], ["Si", 0.8333, 0.3333, 0.4766], ["Si", 0.0, 0.6667, 0.4766], ["Si", 0.0, 0.1667, 0.4766], ["C", 0.1667, 0.6667, 0.4631], ["C", 0.3333, 0.0, 0.4631], ["C", 0.1667, 0.1667, 0.4631], ["C", 0.3333, 0.5, 0.4631], ["C", 0.5, 0.8333, 0.4631], ["C", 0.5, 0.3333, 0.4631], ["C", 0.6667, 0.6667, 0.4631], ["C", 0.8333, 0.0, 0.4631], ["C", 0.6667, 0.1667, 0.4631], ["C", 0.8333, 0.5, 0.4631], ["C", 0.0, 0.8333, 0.4631], ["C", 0.0, 0.3333, 0.4631], ["Si", 0.1667, 0.6667, 0.4229], ["Si", 0.3333, 0.0, 0.4229], ["Si", 0.1667, 0.1667, 0.4229], ["Si", 0.3333, 0.5, 0.4229], ["Si", 0.5, 0.8333, 0.4229], ["Si", 0.5, 0.3333, 0.4229], ["Si", 0.6667, 0.6667, 0.4229], ["Si", 0.8333, 0.0, 0.4229], ["Si", 0.6667, 0.1667, 0.4229], ["Si", 0.8333, 0.5, 0.4229], ["Si", 0.0, 0.8333, 0.4229], ["Si", 0.0, 0.3333, 0.4229], ["C", 1.0, 0.5, 0.4096], ["C", 0.1667, 0.8333, 0.4096], ["C", 0.0, 0.0, 0.4096], ["C", 0.1667, 0.3333, 0.4096], ["C", 0.3333, 0.6667, 0.4096], ["C", 0.3333, 0.1667, 0.4096], ["C", 0.5, 0.5, 0.4096], ["C", 0.6667, 0.8333, 0.4096], ["C", 0.5, 1.0, 0.4096], ["C", 0.6667, 0.3333, 0.4096], ["C", 0.8333, 0.6667, 0.4096], ["C", 0.8333, 0.1667, 0.4096], ["Si", 1.0, 0.5, 0.3693], ["Si", 0.1667, 0.8333, 0.3693], ["Si", 0.0, 0.0, 0.3693], ["Si", 0.1667, 0.3333, 0.3693], ["Si", 0.3333, 0.6667, 0.3693], ["Si", 0.3333, 0.1667, 0.3693], ["Si", 0.5, 0.5, 0.3693], ["Si", 0.6667, 0.8333, 0.3693], ["Si", 0.5, 1.0, 0.3693], ["Si", 0.6667, 0.3333, 0.3693], ["Si", 0.8333, 0.6667, 0.3693], ["Si", 0.8333, 0.1667, 0.3693], ["C", 0.1667, 0.6667, 0.3558], ["C", 0.3333, 0.0, 0.3558], ["C", 0.1667, 0.1667, 0.3558], ["C", 0.3333, 0.5, 0.3558], ["C", 0.5, 0.8333, 0.3558], ["C", 0.5, 0.3333, 0.3558], ["C", 0.6667, 0.6667, 0.3558], ["C", 0.8333, 0.0, 0.3558], ["C", 0.6667, 0.1667, 0.3558], ["C", 0.8333, 0.5, 0.3558], ["C", 0.0, 0.8333, 0.3558], ["C", 0.0, 0.3333, 0.3558], ["H", 0.1667, 0.6667, 0.333], ["H", 0.3333, 0.0, 0.333], ["H", 0.1667, 0.1667, 0.333], ["H", 0.3333, 0.5, 0.333], ["H", 0.5, 0.8333, 0.333], ["H", 0.5, 0.3333, 0.333], ["H", 0.6667, 0.6667, 0.333], ["H", 0.8333, 0.0, 0.333], ["H", 0.6667, 0.1667, 0.333], ["H", 0.8333, 0.5, 0.333], ["H", 0.0, 0.8333, 0.333], ["H", 0.0, 0.3333, 0.333], ["Si", 0.9974, 0.4956, 0.0007], ["Si", 0.156, 0.8264, 0.998], ["Si", 0.9995, 0.0025, 0.0014], ["Si", 0.1637, 0.3247, 1.0], ["Si", 0.3363, 0.6692, 0.9998], ["Si", 0.3324, 0.1645, 0.0007], ["Si", 0.5051, 0.5011, 0.0003], ["Si", 0.6592, 0.8327, 0.0003], ["Si", 0.4984, 0.9993, 0.001], ["Si", 0.6647, 0.3313, 0.0003], ["Si", 0.8296, 0.6659, 0.003], ["Si", 0.8341, 0.1733, 0.9999], ["C", 0.1654, 0.6646, 0.012], ["C", 0.3271, 0.9943, 0.0128], ["C", 0.1674, 0.1647, 0.0147], ["C", 0.3329, 0.4975, 0.0112], ["C", 0.4975, 0.8336, 0.0147], ["C", 0.4992, 0.3328, 0.0137], ["C", 0.6649, 0.669, 0.0145], ["C", 0.8296, 0.0012, 0.0121], ["C", 0.6661, 0.1667, 0.014], ["C", 0.832, 0.4989, 0.0138], ["C", 0.9964, 0.8333, 0.0137], ["C", 0.0021, 0.3329, 0.0141], ["Si", 0.1669, 0.6668, 0.0531], ["Si", 0.3316, 0.9984, 0.0533], ["Si", 0.1671, 0.1666, 0.0542], ["Si", 0.3331, 0.4993, 0.053], ["Si", 0.4996, 0.8335, 0.0542], ["Si", 0.4998, 0.3332, 0.0538], ["Si", 0.6661, 0.6672, 0.0543], ["Si", 0.8322, 0.0003, 0.0532], ["Si", 0.6667, 0.1667, 0.0538], ["Si", 0.833, 0.4993, 0.054], ["Si", 0.0, 0.8338, 0.0539], ["Si", 0.0005, 0.3332, 0.0539], ["C", 0.1667, 0.5, 0.0669], ["C", 0.3333, 0.8333, 0.0669], ["C", 0.1667, 1.0, 0.0669], ["C", 0.3333, 0.3333, 0.0669], ["C", 0.5, 0.6667, 0.0669], ["C", 0.5, 0.1667, 0.0669], ["C", 0.6667, 0.5, 0.0669], ["C", 0.8333, 0.8333, 0.0669], ["C", 0.6667, 1.0, 0.0669], ["C", 0.8333, 0.3333, 0.0669], ["C", 0.0, 0.6667, 0.0669], ["C", 0.0, 0.1667, 0.0669], ["Si", 0.1667, 0.5, 0.1073], ["Si", 0.3333, 0.8333, 0.1073], ["Si", 0.1667, 1.0, 0.1073], ["Si", 0.3333, 0.3333, 0.1073], ["Si", 0.5, 0.6667, 0.1073], ["Si", 0.5, 0.1667, 0.1073], ["Si", 0.6667, 0.5, 0.1073], ["Si", 0.8333, 0.8333, 0.1073], ["Si", 0.6667, 1.0, 0.1073], ["Si", 0.8333, 0.3333, 0.1073], ["Si", 0.0, 0.6667, 0.1073], ["Si", 0.0, 0.1667, 0.1073], ["C", 0.1667, 0.6667, 0.1207], ["C", 0.3333, 0.0, 0.1207], ["C", 0.1667, 0.1667, 0.1207], ["C", 0.3333, 0.5, 0.1207], ["C", 0.5, 0.8333, 0.1207], ["C", 0.5, 0.3333, 0.1207], ["C", 0.6667, 0.6667, 0.1207], ["C", 0.8333, 0.0, 0.1207], ["C", 0.6667, 0.1667, 0.1207], ["C", 0.8333, 0.5, 0.1207], ["C", 0.0, 0.8333, 0.1207], ["C", 0.0, 0.3333, 0.1207], ["Si", 0.1667, 0.6667, 0.1609], ["Si", 0.3333, 0.0, 0.1609], ["Si", 0.1667, 0.1667, 0.1609], ["Si", 0.3333, 0.5, 0.1609], ["Si", 0.5, 0.8333, 0.1609], ["Si", 0.5, 0.3333, 0.1609], ["Si", 0.6667, 0.6667, 0.1609], ["Si", 0.8333, 0.0, 0.1609], ["Si", 0.6667, 0.1667, 0.1609], ["Si", 0.8333, 0.5, 0.1609], ["Si", 0.0, 0.8333, 0.1609], ["Si", 0.0, 0.3333, 0.1609], ["C", 1.0, 0.5, 0.1742], ["C", 0.1667, 0.8333, 0.1742], ["C", 0.0, 0.0, 0.1742], ["C", 0.1667, 0.3333, 0.1742], ["C", 0.3333, 0.6667, 0.1742], ["C", 0.3333, 0.1667, 0.1742], ["C", 0.5, 0.5, 0.1742], ["C", 0.6667, 0.8333, 0.1742], ["C", 0.5, 1.0, 0.1742], ["C", 0.6667, 0.3333, 0.1742], ["C", 0.8333, 0.6667, 0.1742], ["C", 0.8333, 0.1667, 0.1742], ["Si", 1.0, 0.5, 0.2146], ["Si", 0.1667, 0.8333, 0.2146], ["Si", 0.0, 0.0, 0.2146], ["Si", 0.1667, 0.3333, 0.2146], ["Si", 0.3333, 0.6667, 0.2146], ["Si", 0.3333, 0.1667, 0.2146], ["Si", 0.5, 0.5, 0.2146], ["Si", 0.6667, 0.8333, 0.2146], ["Si", 0.5, 1.0, 0.2146], ["Si", 0.6667, 0.3333, 0.2146], ["Si", 0.8333, 0.6667, 0.2146], ["Si", 0.8333, 0.1667, 0.2146], ["C", 0.1667, 0.6667, 0.228], ["C", 0.3333, 0.0, 0.228], ["C", 0.1667, 0.1667, 0.228], ["C", 0.3333, 0.5, 0.228], ["C", 0.5, 0.8333, 0.228], ["C", 0.5, 0.3333, 0.228], ["C", 0.6667, 0.6667, 0.228], ["C", 0.8333, 0.0, 0.228], ["C", 0.6667, 0.1667, 0.228], ["C", 0.8333, 0.5, 0.228], ["C", 0.0, 0.8333, 0.228], ["C", 0.0, 0.3333, 0.228], ["H", 0.1667, 0.6667, 0.2508], ["H", 0.3333, 0.0, 0.2508], ["H", 0.1667, 0.1667, 0.2508], ["H", 0.3333, 0.5, 0.2508], ["H", 0.5, 0.8333, 0.2508], ["H", 0.5, 0.3333, 0.2508], ["H", 0.6667, 0.6667, 0.2508], ["H", 0.8333, 0.0, 0.2508], ["H", 0.6667, 0.1667, 0.2508], ["H", 0.8333, 0.5, 0.2508], ["H", 0.0, 0.8333, 0.2508], ["H", 0.0, 0.3333, 0.2508], ["O", 0.6963, 0.0982, 0.7786], ["B", 0.1514, 0.7138, 0.735], ["O", 0.4297, 0.6197, 0.709], ["B", 0.0803, 0.0275, 0.9066], ["O", 0.1702, 0.3283, 0.7851], ["O", 0.6773, 0.4342, 0.6765], ["O", 0.9449, 0.2607, 0.869], ["O", 0.4186, 0.4388, 0.8214], ["O", 0.8557, 0.0288, 0.7589], ["O", 0.1123, 0.7979, 0.9644], ["O", 0.0038, 0.5322, 0.6184], ["O", 0.8656, 0.5373, 0.9001], ["O", 0.4081, 0.3792, 0.8779], ["O", 0.3417, 0.1655, 0.9658], ["B", 0.6175, 0.8466, 0.6427], ["O", 0.957, 0.3494, 0.9232], ["O", 0.2026, 0.7219, 0.7626], ["Hf", 0.3218, 0.5311, 0.6469], ["O", 0.6622, 0.8303, 0.6168], ["B", 0.3155, 0.8258, 0.7766], ["O", 0.548, 0.2924, 0.9078], ["O", 0.3111, 0.1449, 0.7216], ["O", 0.5273, 0.7594, 0.8309], ["O", 0.7021, 0.6162, 0.9246], ["O", 0.6862, 0.4316, 0.8496], ["Hf", 0.5509, 0.1551, 0.7796], ["B", 0.885, 0.1265, 0.8644], ["O", 0.3687, 0.0137, 0.9104], ["O", 0.2669, 0.5833, 0.8833], ["Hf", 0.5105, 0.2826, 0.7111], ["O", 0.8257, 0.1425, 0.6188], ["O", 0.6291, 0.8198, 0.9655], ["B", 0.4385, 0.3511, 0.8041], ["O", 0.5431, 0.5203, 0.9656], ["O", 0.1772, 0.5148, 0.6742], ["O", 0.1761, 0.6259, 0.7178], ["Hf", 0.492, 0.1579, 0.9431], ["O", 0.5213, 0.9816, 0.8232], ["O", 0.8228, 0.9896, 0.8607], ["B", 0.7206, 0.0211, 0.7574], ["O", 0.431, 0.1135, 0.847], ["O", 0.6172, 0.9441, 0.7382], ["O", 0.158, 0.8022, 0.6185], ["O", 0.0128, 0.0245, 0.9669], ["O", 0.1266, 0.6813, 0.9129], ["O", 0.5778, 0.3636, 0.8034], ["Hf", 0.5457, 0.829, 0.701], ["B", 0.0733, 0.4966, 0.8279], ["B", 0.4367, 0.9894, 0.8446], ["O", 0.0771, 0.0753, 0.7821], ["O", 0.846, 0.7, 0.6183], ["B", 0.9286, 0.3412, 0.9509], ["O", 0.7851, 0.2307, 0.6613], ["O", 0.1848, 0.9519, 0.6674], ["O", 0.6884, 0.9793, 0.6571], ["O", 0.1898, 0.3607, 0.621], ["O", 0.3661, 0.6919, 0.9653], ["O", 0.1544, 0.063, 0.8816], ["B", 0.6726, 0.4789, 0.8238], ["O", 0.81, 0.655, 0.9673], ["Hf", 0.6548, 0.4908, 0.8879], ["O", 0.5033, 0.0073, 0.9664], ["Hf", 0.3962, 0.536, 0.8561], ["B", 0.8962, 0.8324, 0.633], ["O", 0.1468, 0.2871, 0.9654], ["Hf", 0.1436, 0.9715, 0.7059], ["O", 0.7288, 0.6216, 0.8179], ["O", 0.7264, 0.824, 0.6999], ["O", 0.3737, 0.7677, 0.7962], ["O", 0.4896, 0.4988, 0.6192], ["O", 0.5132, 0.7355, 0.6577], ["O", 0.5044, 0.4551, 0.7226], ["B", 0.8536, 0.8831, 0.6864], ["B", 0.1018, 0.5322, 0.6961], ["O", 0.8526, 0.209, 0.9653], ["Hf", 0.3663, 0.1686, 0.8812], ["B", 0.475, 0.8364, 0.8159], ["B", 0.0879, 0.1523, 0.952], ["O", 0.978, 0.9638, 0.6191], ["O", 0.6145, 0.6452, 0.8684], ["B", 0.191, 0.2099, 0.7847], ["O", 0.4668, 0.1845, 0.6712], ["O", 0.2017, 0.4784, 0.8287], ["B", 0.4541, 0.5105, 0.7027], ["O", 0.9547, 0.4524, 0.6975], ["O", 0.3223, 0.664, 0.6171], ["Hf", 0.3329, 0.7972, 0.9007], ["O", 0.6024, 0.2514, 0.7442], ["O", 0.0175, 0.6578, 0.6585], ["O", 0.0231, 0.5406, 0.8486], ["O", 0.0239, 0.4355, 0.8011], ["Hf", 0.8551, 0.4426, 0.6621], ["O", 0.3646, 0.179, 0.6207], ["O", 0.106, 0.1449, 0.9235], ["Hf", 0.7314, 0.7961, 0.8343], ["B", 0.139, 0.4089, 0.8016], ["Hf", 0.9655, 0.7079, 0.9314], ["B", 0.7657, 0.1194, 0.6455], ["Hf", 0.0254, 0.4839, 0.8898], ["O", 0.6799, 0.3628, 0.6202], ["B", 0.0635, 0.671, 0.6321], ["O", 0.4204, 0.442, 0.6749], ["O", 0.4936, 0.8095, 0.9236], ["O", 0.0916, 0.7932, 0.7273], ["Hf", 0.5187, 0.3568, 0.645], ["O", 0.4218, 0.9083, 0.6854], ["O", 0.4894, 0.9911, 0.6192], ["B", 0.925, 0.0114, 0.7812], ["O", 0.8576, 0.8222, 0.6603], ["O", 0.8497, 0.925, 0.804], ["O", 0.9741, 0.9893, 0.6994], ["O", 0.9973, 0.8858, 0.9147], ["B", 0.6741, 0.5931, 0.9523], ["O", 0.6547, 0.3206, 0.9657], ["O", 0.3655, 0.8722, 0.8617], ["O", 0.3316, 0.2345, 0.7894], ["B", 0.4981, 0.777, 0.9513], ["O", 0.372, 0.9712, 0.7745], ["O", 0.9787, 0.4731, 0.9658], ["Hf", 0.3703, 0.9878, 0.6536]]}, "structure_after_r2scan": {"lattice_angstrom": [[9.228, 5.328, 0.0], [-9.228, 5.328, 0.0], [0.0, 0.0, 46.937]], "sites_fractional": [["Si", 0.0013, 0.5043, 0.5829], ["Si", 0.1665, 0.8293, 0.5825], ["Si", 0.998, 0.9954, 0.5841], ["Si", 0.1706, 0.3381, 0.5862], ["Si", 0.333, 0.6673, 0.5825], ["Si", 0.3375, 0.1683, 0.5856], ["Si", 0.4984, 0.5015, 0.5834], ["Si", 0.6648, 0.8341, 0.5822], ["Si", 0.4987, 0.9991, 0.5846], ["Si", 0.6702, 0.3389, 0.5845], ["Si", 0.8351, 0.6728, 0.5829], ["Si", 0.8319, 0.1629, 0.5842], ["C", 0.167, 0.666, 0.5689], ["C", 0.3322, 0.9999, 0.5712], ["C", 0.1671, 0.1671, 0.5731], ["C", 0.3334, 0.5005, 0.5698], ["C", 0.4996, 0.835, 0.5698], ["C", 0.5015, 0.335, 0.5708], ["C", 0.6661, 0.6672, 0.5702], ["C", 0.8343, 0.9996, 0.5699], ["C", 0.6669, 0.1686, 0.5716], ["C", 0.8344, 0.5038, 0.5705], ["C", 0.0028, 0.8342, 0.5694], ["C", 0.0, 0.3339, 0.5723], ["Si", 0.1666, 0.6664, 0.5296], ["Si", 0.3328, 0.0, 0.5307], ["Si", 0.1668, 0.1668, 0.5315], ["Si", 0.3332, 0.4997, 0.5302], ["Si", 0.4998, 0.8337, 0.5301], ["Si", 0.5001, 0.3334, 0.5306], ["Si", 0.6662, 0.6663, 0.5301], ["Si", 0.8337, 1.0, 0.5301], ["Si", 0.6665, 0.167, 0.5309], ["Si", 0.8332, 0.5006, 0.5302], ["Si", 0.0007, 0.8336, 0.5299], ["Si", 0.0003, 0.3334, 0.531], ["C", 0.1667, 0.5, 0.5169], ["C", 0.3333, 0.8333, 0.5169], ["C", 0.1667, 1.0, 0.5169], ["C", 0.3333, 0.3333, 0.5169], ["C", 0.5, 0.6667, 0.5169], ["C", 0.5, 0.1667, 0.5169], ["C", 0.6667, 0.5, 0.5169], ["C", 0.8333, 0.8333, 0.5169], ["C", 0.6667, 1.0, 0.5169], ["C", 0.8333, 0.3333, 0.5169], ["C", 0.0, 0.6667, 0.5169], ["C", 0.0, 0.1667, 0.5169], ["Si", 0.1667, 0.5, 0.4766], ["Si", 0.3333, 0.8333, 0.4766], ["Si", 0.1667, 1.0, 0.4766], ["Si", 0.3333, 0.3333, 0.4766], ["Si", 0.5, 0.6667, 0.4766], ["Si", 0.5, 0.1667, 0.4766], ["Si", 0.6667, 0.5, 0.4766], ["Si", 0.8333, 0.8333, 0.4766], ["Si", 0.6667, 1.0, 0.4766], ["Si", 0.8333, 0.3333, 0.4766], ["Si", 0.0, 0.6667, 0.4766], ["Si", 0.0, 0.1667, 0.4766], ["C", 0.1667, 0.6667, 0.4631], ["C", 0.3333, 0.0, 0.4631], ["C", 0.1667, 0.1667, 0.4631], ["C", 0.3333, 0.5, 0.4631], ["C", 0.5, 0.8333, 0.4631], ["C", 0.5, 0.3333, 0.4631], ["C", 0.6667, 0.6667, 0.4631], ["C", 0.8333, 0.0, 0.4631], ["C", 0.6667, 0.1667, 0.4631], ["C", 0.8333, 0.5, 0.4631], ["C", 0.0, 0.8333, 0.4631], ["C", 0.0, 0.3333, 0.4631], ["Si", 0.1667, 0.6667, 0.4229], ["Si", 0.3333, 0.0, 0.4229], ["Si", 0.1667, 0.1667, 0.4229], ["Si", 0.3333, 0.5, 0.4229], ["Si", 0.5, 0.8333, 0.4229], ["Si", 0.5, 0.3333, 0.4229], ["Si", 0.6667, 0.6667, 0.4229], ["Si", 0.8333, 0.0, 0.4229], ["Si", 0.6667, 0.1667, 0.4229], ["Si", 0.8333, 0.5, 0.4229], ["Si", 0.0, 0.8333, 0.4229], ["Si", 0.0, 0.3333, 0.4229], ["C", 1.0, 0.5, 0.4096], ["C", 0.1667, 0.8333, 0.4096], ["C", 0.0, 0.0, 0.4096], ["C", 0.1667, 0.3333, 0.4096], ["C", 0.3333, 0.6667, 0.4096], ["C", 0.3333, 0.1667, 0.4096], ["C", 0.5, 0.5, 0.4096], ["C", 0.6667, 0.8333, 0.4096], ["C", 0.5, 1.0, 0.4096], ["C", 0.6667, 0.3333, 0.4096], ["C", 0.8333, 0.6667, 0.4096], ["C", 0.8333, 0.1667, 0.4096], ["Si", 1.0, 0.5, 0.3693], ["Si", 0.1667, 0.8333, 0.3693], ["Si", 0.0, 0.0, 0.3693], ["Si", 0.1667, 0.3333, 0.3693], ["Si", 0.3333, 0.6667, 0.3693], ["Si", 0.3333, 0.1667, 0.3693], ["Si", 0.5, 0.5, 0.3693], ["Si", 0.6667, 0.8333, 0.3693], ["Si", 0.5, 1.0, 0.3693], ["Si", 0.6667, 0.3333, 0.3693], ["Si", 0.8333, 0.6667, 0.3693], ["Si", 0.8333, 0.1667, 0.3693], ["C", 0.1667, 0.6667, 0.3558], ["C", 0.3333, 0.0, 0.3558], ["C", 0.1667, 0.1667, 0.3558], ["C", 0.3333, 0.5, 0.3558], ["C", 0.5, 0.8333, 0.3558], ["C", 0.5, 0.3333, 0.3558], ["C", 0.6667, 0.6667, 0.3558], ["C", 0.8333, 0.0, 0.3558], ["C", 0.6667, 0.1667, 0.3558], ["C", 0.8333, 0.5, 0.3558], ["C", 0.0, 0.8333, 0.3558], ["C", 0.0, 0.3333, 0.3558], ["H", 0.1667, 0.6667, 0.333], ["H", 0.3333, 0.0, 0.333], ["H", 0.1667, 0.1667, 0.333], ["H", 0.3333, 0.5, 0.333], ["H", 0.5, 0.8333, 0.333], ["H", 0.5, 0.3333, 0.333], ["H", 0.6667, 0.6667, 0.333], ["H", 0.8333, 0.0, 0.333], ["H", 0.6667, 0.1667, 0.333], ["H", 0.8333, 0.5, 0.333], ["H", 0.0, 0.8333, 0.333], ["H", 0.0, 0.3333, 0.333], ["Si", 0.9978, 0.495, 0.0003], ["Si", 0.1574, 0.8259, 0.9979], ["Si", 0.0001, 0.0017, 0.0011], ["Si", 0.1642, 0.3242, 0.9995], ["Si", 0.3375, 0.6688, 0.9993], ["Si", 0.3329, 0.1639, 0.0005], ["Si", 0.5059, 0.5007, 1.0], ["Si", 0.661, 0.8322, 0.0005], ["Si", 0.4993, 0.9986, 0.0008], ["Si", 0.665, 0.3305, 0.0002], ["Si", 0.8304, 0.6654, 0.0029], ["Si", 0.8344, 0.1722, 0.9997], ["C", 0.1663, 0.6638, 0.0117], ["C", 0.3282, 0.9941, 0.0125], ["C", 0.1679, 0.1643, 0.0144], ["C", 0.3335, 0.497, 0.0108], ["C", 0.4984, 0.8331, 0.0145], ["C", 0.4995, 0.3324, 0.0135], ["C", 0.6657, 0.6682, 0.0144], ["C", 0.8307, 0.0008, 0.012], ["C", 0.6666, 0.166, 0.0138], ["C", 0.8327, 0.4985, 0.0136], ["C", 0.9973, 0.833, 0.0134], ["C", 0.0027, 0.3326, 0.0138], ["Si", 0.167, 0.6664, 0.053], ["Si", 0.3317, 0.9982, 0.0532], ["Si", 0.1673, 0.1664, 0.0541], ["Si", 0.3331, 0.499, 0.0529], ["Si", 0.4996, 0.8335, 0.0541], ["Si", 0.4998, 0.3331, 0.0537], ["Si", 0.6662, 0.6671, 0.0542], ["Si", 0.8323, 0.0002, 0.0533], ["Si", 0.6668, 0.1665, 0.0537], ["Si", 0.833, 0.4991, 0.0539], ["Si", 0.0001, 0.8337, 0.0538], ["Si", 0.0007, 0.3332, 0.0537], ["C", 0.1667, 0.5, 0.0669], ["C", 0.3333, 0.8333, 0.0669], ["C", 0.1667, 1.0, 0.0669], ["C", 0.3333, 0.3333, 0.0669], ["C", 0.5, 0.6667, 0.0669], ["C", 0.5, 0.1667, 0.0669], ["C", 0.6667, 0.5, 0.0669], ["C", 0.8333, 0.8333, 0.0669], ["C", 0.6667, 1.0, 0.0669], ["C", 0.8333, 0.3333, 0.0669], ["C", 0.0, 0.6667, 0.0669], ["C", 0.0, 0.1667, 0.0669], ["Si", 0.1667, 0.5, 0.1073], ["Si", 0.3333, 0.8333, 0.1073], ["Si", 0.1667, 1.0, 0.1073], ["Si", 0.3333, 0.3333, 0.1073], ["Si", 0.5, 0.6667, 0.1073], ["Si", 0.5, 0.1667, 0.1073], ["Si", 0.6667, 0.5, 0.1073], ["Si", 0.8333, 0.8333, 0.1073], ["Si", 0.6667, 1.0, 0.1073], ["Si", 0.8333, 0.3333, 0.1073], ["Si", 0.0, 0.6667, 0.1073], ["Si", 0.0, 0.1667, 0.1073], ["C", 0.1667, 0.6667, 0.1207], ["C", 0.3333, 0.0, 0.1207], ["C", 0.1667, 0.1667, 0.1207], ["C", 0.3333, 0.5, 0.1207], ["C", 0.5, 0.8333, 0.1207], ["C", 0.5, 0.3333, 0.1207], ["C", 0.6667, 0.6667, 0.1207], ["C", 0.8333, 0.0, 0.1207], ["C", 0.6667, 0.1667, 0.1207], ["C", 0.8333, 0.5, 0.1207], ["C", 0.0, 0.8333, 0.1207], ["C", 0.0, 0.3333, 0.1207], ["Si", 0.1667, 0.6667, 0.1609], ["Si", 0.3333, 0.0, 0.1609], ["Si", 0.1667, 0.1667, 0.1609], ["Si", 0.3333, 0.5, 0.1609], ["Si", 0.5, 0.8333, 0.1609], ["Si", 0.5, 0.3333, 0.1609], ["Si", 0.6667, 0.6667, 0.1609], ["Si", 0.8333, 0.0, 0.1609], ["Si", 0.6667, 0.1667, 0.1609], ["Si", 0.8333, 0.5, 0.1609], ["Si", 0.0, 0.8333, 0.1609], ["Si", 0.0, 0.3333, 0.1609], ["C", 1.0, 0.5, 0.1742], ["C", 0.1667, 0.8333, 0.1742], ["C", 0.0, 0.0, 0.1742], ["C", 0.1667, 0.3333, 0.1742], ["C", 0.3333, 0.6667, 0.1742], ["C", 0.3333, 0.1667, 0.1742], ["C", 0.5, 0.5, 0.1742], ["C", 0.6667, 0.8333, 0.1742], ["C", 0.5, 1.0, 0.1742], ["C", 0.6667, 0.3333, 0.1742], ["C", 0.8333, 0.6667, 0.1742], ["C", 0.8333, 0.1667, 0.1742], ["Si", 1.0, 0.5, 0.2146], ["Si", 0.1667, 0.8333, 0.2146], ["Si", 0.0, 0.0, 0.2146], ["Si", 0.1667, 0.3333, 0.2146], ["Si", 0.3333, 0.6667, 0.2146], ["Si", 0.3333, 0.1667, 0.2146], ["Si", 0.5, 0.5, 0.2146], ["Si", 0.6667, 0.8333, 0.2146], ["Si", 0.5, 1.0, 0.2146], ["Si", 0.6667, 0.3333, 0.2146], ["Si", 0.8333, 0.6667, 0.2146], ["Si", 0.8333, 0.1667, 0.2146], ["C", 0.1667, 0.6667, 0.228], ["C", 0.3333, 0.0, 0.228], ["C", 0.1667, 0.1667, 0.228], ["C", 0.3333, 0.5, 0.228], ["C", 0.5, 0.8333, 0.228], ["C", 0.5, 0.3333, 0.228], ["C", 0.6667, 0.6667, 0.228], ["C", 0.8333, 0.0, 0.228], ["C", 0.6667, 0.1667, 0.228], ["C", 0.8333, 0.5, 0.228], ["C", 0.0, 0.8333, 0.228], ["C", 0.0, 0.3333, 0.228], ["H", 0.1667, 0.6667, 0.2508], ["H", 0.3333, 0.0, 0.2508], ["H", 0.1667, 0.1667, 0.2508], ["H", 0.3333, 0.5, 0.2508], ["H", 0.5, 0.8333, 0.2508], ["H", 0.5, 0.3333, 0.2508], ["H", 0.6667, 0.6667, 0.2508], ["H", 0.8333, 0.0, 0.2508], ["H", 0.6667, 0.1667, 0.2508], ["H", 0.8333, 0.5, 0.2508], ["H", 0.0, 0.8333, 0.2508], ["H", 0.0, 0.3333, 0.2508], ["O", 0.7057, 0.1015, 0.7781], ["B", 0.1599, 0.721, 0.7342], ["O", 0.4297, 0.6168, 0.7084], ["B", 0.0858, 0.022, 0.9068], ["O", 0.1747, 0.3247, 0.7859], ["O", 0.6774, 0.4312, 0.676], ["O", 0.9615, 0.2576, 0.8689], ["O", 0.4286, 0.4409, 0.821], ["O", 0.8626, 0.0283, 0.7589], ["O", 0.1167, 0.7976, 0.964], ["O", 0.0043, 0.5337, 0.618], ["O", 0.8732, 0.5367, 0.8993], ["O", 0.4136, 0.3739, 0.8768], ["O", 0.3422, 0.1643, 0.9653], ["B", 0.62, 0.8479, 0.6425], ["O", 0.9568, 0.3453, 0.9229], ["O", 0.2138, 0.7222, 0.7614], ["Hf", 0.3231, 0.5302, 0.646], ["O", 0.6632, 0.8303, 0.6166], ["B", 0.3236, 0.8241, 0.7764], ["O", 0.5523, 0.2874, 0.9075], ["O", 0.3128, 0.1521, 0.7201], ["O", 0.5384, 0.7558, 0.8297], ["O", 0.7058, 0.6112, 0.9243], ["O", 0.6922, 0.4272, 0.8494], ["Hf", 0.5578, 0.1546, 0.7795], ["B", 0.9004, 0.1224, 0.8653], ["O", 0.3749, 0.01, 0.9102], ["O", 0.2737, 0.5817, 0.8836], ["Hf", 0.5142, 0.2822, 0.71], ["O", 0.8267, 0.1422, 0.6183], ["O", 0.6333, 0.8186, 0.9656], ["B", 0.4465, 0.3505, 0.8041], ["O", 0.5452, 0.5198, 0.9651], ["O", 0.1774, 0.5182, 0.6727], ["O", 0.184, 0.6386, 0.7154], ["Hf", 0.4939, 0.1567, 0.9436], ["O", 0.5305, 0.9774, 0.823], ["O", 0.8377, 0.9859, 0.8613], ["B", 0.7266, 0.0203, 0.7573], ["O", 0.4372, 0.106, 0.8474], ["O", 0.622, 0.942, 0.7385], ["O", 0.1588, 0.8032, 0.618], ["O", 0.0136, 0.0229, 0.9664], ["O", 0.1326, 0.6814, 0.9125], ["O", 0.5852, 0.3633, 0.8031], ["Hf", 0.5449, 0.8256, 0.701], ["B", 0.0826, 0.4965, 0.8282], ["B", 0.4481, 0.9844, 0.8449], ["O", 0.0834, 0.0732, 0.7821], ["O", 0.847, 0.6991, 0.6177], ["B", 0.9287, 0.339, 0.9507], ["O", 0.7915, 0.2342, 0.6607], ["O", 0.186, 0.9539, 0.6674], ["O", 0.6914, 0.981, 0.6568], ["O", 0.1902, 0.361, 0.6205], ["O", 0.3697, 0.6918, 0.9647], ["O", 0.1596, 0.0562, 0.8816], ["B", 0.6804, 0.477, 0.8237], ["O", 0.8122, 0.6555, 0.9672], ["Hf", 0.661, 0.4857, 0.8879], ["O", 0.5045, 0.0053, 0.966], ["Hf", 0.4048, 0.5339, 0.8561], ["B", 0.8969, 0.8314, 0.6324], ["O", 0.1473, 0.2858, 0.9647], ["Hf", 0.1445, 0.976, 0.7056], ["O", 0.7397, 0.6196, 0.8176], ["O", 0.725, 0.8209, 0.6991], ["O", 0.3797, 0.7639, 0.7962], ["O", 0.4889, 0.4968, 0.6187], ["O", 0.5143, 0.7369, 0.6574], ["O", 0.5099, 0.4554, 0.7218], ["B", 0.8524, 0.8807, 0.6856], ["B", 0.1059, 0.5384, 0.695], ["O", 0.852, 0.2073, 0.965], ["Hf", 0.3719, 0.1631, 0.8813], ["B", 0.4831, 0.8324, 0.8155], ["B", 0.0912, 0.1505, 0.9518], ["O", 0.9779, 0.9625, 0.6186], ["O", 0.6227, 0.6404, 0.8681], ["B", 0.1971, 0.2076, 0.7852], ["O", 0.4688, 0.1828, 0.6705], ["O", 0.2099, 0.4767, 0.8293], ["B", 0.4562, 0.5089, 0.7021], ["O", 0.9587, 0.4574, 0.6973], ["O", 0.3236, 0.6633, 0.6167], ["Hf", 0.3403, 0.796, 0.9013], ["O", 0.5992, 0.2412, 0.7436], ["O", 0.0189, 0.6608, 0.6582], ["O", 0.0289, 0.5367, 0.849], ["O", 0.0373, 0.442, 0.801], ["Hf", 0.8582, 0.445, 0.6619], ["O", 0.3653, 0.1777, 0.6203], ["O", 0.1117, 0.1411, 0.9233], ["Hf", 0.7421, 0.7934, 0.8343], ["B", 0.1479, 0.4095, 0.8019], ["Hf", 0.9696, 0.7035, 0.9318], ["B", 0.7699, 0.1209, 0.6451], ["Hf", 0.0365, 0.4839, 0.8902], ["O", 0.6801, 0.363, 0.6196], ["B", 0.0645, 0.6724, 0.6318], ["O", 0.4222, 0.4416, 0.6743], ["O", 0.5025, 0.8087, 0.9234], ["O", 0.0995, 0.8016, 0.728], ["Hf", 0.5191, 0.3551, 0.6442], ["O", 0.4257, 0.9096, 0.6851], ["O", 0.4902, 0.9912, 0.6189], ["B", 0.9309, 0.0099, 0.7811], ["O", 0.8564, 0.8208, 0.6596], ["O", 0.8551, 0.9227, 0.8038], ["O", 0.9729, 0.989, 0.6983], ["O", 0.0008, 0.8801, 0.9145], ["B", 0.6769, 0.592, 0.9522], ["O", 0.6554, 0.3199, 0.9655], ["O", 0.3797, 0.8664, 0.862], ["O", 0.3384, 0.2339, 0.7894], ["B", 0.5037, 0.7764, 0.9513], ["O", 0.3802, 0.9695, 0.7745], ["O", 0.9789, 0.4723, 0.9651], ["Hf", 0.3702, 0.9857, 0.6532]]}, "definitions": "The barrier for holes is the channel's valence edge less the insulator's, and that for electrons is the insulator's conduction edge less the channel's. By our own rule, the glass's valence edge passes over one filled level for every 20 anions, which in oxides usually puts it 0.2 to 0.7 eV under the highest, and with nitrogen can put it further. Its conduction edge passes over up to as many empty levels that are spread over fewer than ten atoms.", "run_times": ["r²SCAN and HSE06 on the channel's crystal (8 atoms): 8 s on 16 vCPUs (Intel Xeon).", "melt, quench and vibrations of the glass with PET-MAD, 6 runs (116 atoms): 936 to 1,379 s each on 4 vCPUs (Intel Xeon).", "r²SCAN relaxation of the glass in the DFT code, 6 runs (116 atoms): 225 to 926 s each on 16 vCPUs (AMD EPYC).", "levels of the glass in the DFT code, once with HSE06 and twice with dielectric-dependent PBE0, 6 runs (116 atoms): 407 to 708 s each on 16 vCPUs (AMD EPYC, Intel Xeon).", "melt and quench of the insulator on the channel with PET-MAD, 10 runs (288 atoms): 691 to 1,654 s each on 16 vCPUs (AMD EPYC, Intel Xeon).", "r²SCAN relaxation of the stack in the DFT code, 10 runs (384 atoms): 227 to 401 s each on 16 vCPUs (Intel Xeon)."]}